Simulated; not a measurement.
{"formula": "BaNdCuO2(BO3)", "space_group": "P4bm", "property": "infrared spectrum", "method": {"name": "r²SCAN, from the harmonic vibrations at Γ and the Born charges, with those charges from Berry phases, and with the electronic permittivity in HSE06", "program": "our DFT code", "known_error": "In our tests of r²SCAN on 200 measured infrared and Raman lines of 41 crystals, half of the frequencies were within 1.6% and nine in ten within 7%, soft ones worst, but no intensity was compared with a measurement; none of those tests used our PAW files with 4f in the core or was on a magnet."}, "notes": ["In our tests HSE06's electronic permittivity was 5% below the measured one in MnO, and 7 to 25% below PBEsol+U's in four oxides.", "By symmetry, the optical modes are 2B1 + 7B2, seen in Raman spectra alone; 8A1 + 15E, seen in both Raman and infrared spectra; and 4A2, seen in neither.", "Only a few kinds of bond are examined in naming a mode's motion, so it may also stretch others.", "The lines are at their harmonic, transverse frequencies. Stability away from Γ wasn't calculated. Intensities are areas, averaged over directions and for a mole of the formula as it's written. A relative one has the largest as 100, and is null where symmetry forbids the line. Brackets give the direction of the field that is absorbed. Only the main shares of the kinetic energy are given.", "The remaining notes are on the crystal's structure and ground state.", "Nd is calculated as trivalent, with its 4f electrons held in the core, so their moment and levels are left out. Its PAW file is pslibrary's, regenerated with an added f projector that was set by agreement with VASP.", "r²SCAN can choose the wrong magnetic order, or give one to a crystal that really has none."], "caution": "Some of these results are doubtful; see the notes after them.", "structure": {"cell": {"a": 5.519, "c": 7.502}, "sites": [["Ba", "2a", 0, 0, 0], ["Nd", "2a", 0, 0, 0.4936], ["Cu", "2b", 0.5, 0, 0.2706], ["B", "2b", 0.5, 0, 0.7592], ["O", "2b", 0.5, 0, 0.9438], ["O", "4c", 0.1553, 0.6553, 0.6711], ["O", "4c", 0.2524, 0.7524, 0.287]], "relaxed_in": "r²SCAN", "starting_structure": "a calculated one from the Materials Project"}, "values": {"infrared_active_lines": 23, "strongest_line_cm-1": 1250, "its_intensity_km_per_mol": 1570, "total_intensity_km_per_mol": 7103, "highest_polar_longitudinal_frequency_cm-1": 1329, "lines": [{"frequency_cm-1": 69, "symmetry": "A2", "relative_intensity": null, "raman_active": false, "kinetic_energy": "Ba 81%, Nd 19%"}, {"frequency_cm-1": 75, "symmetry": "E (⊥ c)", "relative_intensity": 2, "raman_active": true, "kinetic_energy": "Ba 53%, Nd 23%, O 22%"}, {"frequency_cm-1": 98, "symmetry": "E (⊥ c)", "relative_intensity": 0, "raman_active": true, "kinetic_energy": "Ba 61%, O 28%"}, {"frequency_cm-1": 121, "symmetry": "A1 (∥ c)", "relative_intensity": 14, "raman_active": true, "kinetic_energy": "Ba 60%, Cu 20%, O 18%"}, {"frequency_cm-1": 127, "symmetry": "E (⊥ c)", "relative_intensity": 0, "raman_active": true, "kinetic_energy": "O 45%, Ba 38%"}, {"frequency_cm-1": 141, "symmetry": "A2", "relative_intensity": null, "raman_active": false, "kinetic_energy": "Nd 81%, Ba 19%"}, {"frequency_cm-1": 152, "symmetry": "E (⊥ c)", "relative_intensity": 1, "raman_active": true, "kinetic_energy": "Nd 81%"}, {"frequency_cm-1": 155, "symmetry": "A1 (∥ c)", "relative_intensity": 10, "raman_active": true, "kinetic_energy": "Cu 63%, O 22%"}, {"frequency_cm-1": 158, "symmetry": "E (⊥ c)", "relative_intensity": 8, "raman_active": true, "kinetic_energy": "Cu 44%, Nd 32%, O 23%"}, {"frequency_cm-1": 159, "symmetry": "B2", "relative_intensity": null, "raman_active": true, "kinetic_energy": "Cu 75%, O 22%"}, {"frequency_cm-1": 177, "symmetry": "B1", "relative_intensity": null, "raman_active": true, "kinetic_energy": "O 100%"}, {"frequency_cm-1": 183, "symmetry": "B2", "relative_intensity": null, "raman_active": true, "kinetic_energy": "O 65%, Cu 25%", "motion": "shifts BO₃ groups"}, {"frequency_cm-1": 205, "symmetry": "E (⊥ c)", "relative_intensity": 18, "raman_active": true, "kinetic_energy": "O 81%"}, {"frequency_cm-1": 216, "symmetry": "E (⊥ c)", "relative_intensity": 34, "raman_active": true, "kinetic_energy": "O 77%"}, {"frequency_cm-1": 229, "symmetry": "A1 (∥ c)", "relative_intensity": 25, "raman_active": true, "kinetic_energy": "Nd 54%, O 33%"}, {"frequency_cm-1": 244, "symmetry": "B1", "relative_intensity": null, "raman_active": true, "kinetic_energy": "O 100%", "motion": "turns BO₃ groups"}, {"frequency_cm-1": 271, "symmetry": "E (⊥ c)", "relative_intensity": 0, "raman_active": true, "kinetic_energy": "O 98%"}, {"frequency_cm-1": 283, "symmetry": "B2", "relative_intensity": null, "raman_active": true, "kinetic_energy": "O 97%"}, {"frequency_cm-1": 288, "symmetry": "E (⊥ c)", "relative_intensity": 0, "raman_active": true, "kinetic_energy": "Cu 89%"}, {"frequency_cm-1": 296, "symmetry": "E (⊥ c)", "relative_intensity": 12, "raman_active": true, "kinetic_energy": "O 82%"}, {"frequency_cm-1": 355, "symmetry": "E (⊥ c)", "relative_intensity": 45, "raman_active": true, "kinetic_energy": "O 86%"}, {"frequency_cm-1": 368, "symmetry": "A2", "relative_intensity": null, "raman_active": false, "kinetic_energy": "O 100%", "motion": "turns BO₃ groups"}, {"frequency_cm-1": 378, "symmetry": "A1 (∥ c)", "relative_intensity": 12, "raman_active": true, "kinetic_energy": "O 93%"}, {"frequency_cm-1": 408, "symmetry": "A1 (∥ c)", "relative_intensity": 3, "raman_active": true, "kinetic_energy": "O 98%", "motion": "stretches Cu–O"}, {"frequency_cm-1": 485, "symmetry": "A2", "relative_intensity": null, "raman_active": false, "kinetic_energy": "O 100%"}, {"frequency_cm-1": 542, "symmetry": "B2", "relative_intensity": null, "raman_active": true, "kinetic_energy": "O 92%", "motion": "bends BO₃ groups"}, {"frequency_cm-1": 551, "symmetry": "E (⊥ c)", "relative_intensity": 54, "raman_active": true, "kinetic_energy": "O 88%", "motion": "stretches Cu–O"}, {"frequency_cm-1": 553, "symmetry": "A1 (∥ c)", "relative_intensity": 0, "raman_active": true, "kinetic_energy": "O 92%", "motion": "bends BO₃ groups"}, {"frequency_cm-1": 579, "symmetry": "B2", "relative_intensity": null, "raman_active": true, "kinetic_energy": "O 97%", "motion": "stretches Cu–O"}, {"frequency_cm-1": 594, "symmetry": "E (⊥ c)", "relative_intensity": 2, "raman_active": true, "kinetic_energy": "O 90%", "motion": "bends BO₃ groups"}, {"frequency_cm-1": 727, "symmetry": "E (⊥ c)", "relative_intensity": 27, "raman_active": true, "kinetic_energy": "B 78%, O 22%", "motion": "bends BO₃ groups"}, {"frequency_cm-1": 914, "symmetry": "A1 (∥ c)", "relative_intensity": 0, "raman_active": true, "kinetic_energy": "O 100%", "motion": "stretches B–O symmetrically"}, {"frequency_cm-1": 922, "symmetry": "B2", "relative_intensity": null, "raman_active": true, "kinetic_energy": "O 100%", "motion": "stretches B–O symmetrically"}, {"frequency_cm-1": 1204, "symmetry": "B2", "relative_intensity": null, "raman_active": true, "kinetic_energy": "B 74%, O 26%", "motion": "stretches B–O antisymmetrically"}, {"frequency_cm-1": 1245, "symmetry": "E (⊥ c)", "relative_intensity": 84, "raman_active": true, "kinetic_energy": "B 74%, O 26%", "motion": "stretches B–O antisymmetrically"}, {"frequency_cm-1": 1250, "symmetry": "A1 (∥ c)", "relative_intensity": 100, "raman_active": true, "kinetic_energy": "B 74%, O 26%", "motion": "stretches B–O antisymmetrically"}]}, "ground_state": {"method": "r²SCAN", "program": "our DFT code", "energy_above_hull_meV_per_atom": 0, "magnetic_order_without_4f_moments": "antiferromagnetic"}, "notes_on_the_results": {"notes": ["The second strongest line, at 1245 cm⁻¹, is 84% as strong as the strongest, so a small error could make them change places.", "The Born charges, as means over directions and each element's atoms, are 2.83 for Ba, 3.95 for Nd, 1.99 for Cu, 2.29 for B and −2.21 for O. A line's dipole needn't follow from the mean Born charges, since their principal values run from 1.08 to 2.48 for Cu, from 0.85 to 3.08 for B and from −3.00 to −1.63 for O.", "The remaining notes are on the crystal's structure and ground state.", "Without a U, the gap in r²SCAN of a compound with moments on an open d shell can be several times too narrow."]}, "run_times": {"this_property": ["Our DFT code, r²SCAN finite-difference Γ-point phonons with their ground state (18 atoms, 96 k-points, spin-polarised): 27 min on 16 vCPUs (AMD EPYC).", "Our DFT code, r²SCAN single point with Berry-phase polarisation, 24 runs (18 atoms, 245 k-points, spin-polarised): 20 to 56 s each on 16 vCPUs (AMD EPYC), summing to 14 min.", "Our DFT code, HSE06 single point (18 atoms, 36 k-points, spin-polarised): 4.3 min on 16 vCPUs (AMD EPYC).", "Our DFT code, HSE06 DFPT permittivity and Born charges with their ground state (18 atoms, 36 k-points, spin-polarised): 16 min on 32 vCPUs (AMD EPYC).", "Together these used 21 vCPU-hours."]}}